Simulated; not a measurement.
{"formula": "TiCo4Ga3", "space_group": "I4/mmm", "property": "Bader charges", "method": {"name": "r²SCAN, with Bader's analysis of the density", "program": "our DFT code", "known_error": "In our tests on over 100 crystals, our DFT code's and VASP's mean charges of an element differed by 0.01 e in the median, and by about 0.3 e at most, in perchlorates, where our DFT code's match a calculation with all the electrons."}, "notes": ["Sites are numbered by element in the order of the structure's list, and are given only where an element's atoms differ by 0.05 e or more.", "A Bader charge is not an oxidation state: in a salt it's usually smaller, and in an alloy it also counts how the atoms share the space.", "Our own script averages the atoms' charges, and gives any maximum of the density on a bond between two like atoms of a non-metal or metalloid to those atoms.", "Electrons between the atoms, as in an electride, count as an atom's unless the density has a maximum there.", "The remaining notes are on the crystal's structure and ground state.", "r²SCAN puts the magnetic metals Cr, Fe and Co too low in energy beside many of their compounds, so one that has been made can seem unstable, most of all where that element is among its competing phases.", "r²SCAN can give a metal moments that are too large, or that the real one lacks, and can choose the wrong order."], "values": {"mean_charges_e": {"Ti": 1.37, "Co": -0.48, "Ga": 0.19}, "charges_of_unlike_sites_e": {"Ga1": 0.12, "Ga2": 0.22}, "mean_basin_volumes_Å3": {"Ti": 9.1, "Co": 12.7, "Ga": 12.0}}, "structure": {"cell": {"a": 4.118, "c": 11.312}, "sites": [["Ti", "2a", 0, 0, 0], ["Co", "8g", 0, 0.5, 0.1271], ["Ga", "2b", 0, 0, 0.5], ["Ga", "4e", 0, 0, 0.2494]], "relaxed_in": "r²SCAN", "starting_structure": "a calculated one from the Alexandria database"}, "ground_state": {"method": "r²SCAN", "program": "our DFT code", "energy_above_hull_meV_per_atom": 5, "magnetic_order": "antiferromagnetic"}, "run_times": {"this_property": ["Our DFT code, r²SCAN single point with Bader charges (8 atoms, 864 k-points, spin-polarised): 2.6 min on 4 vCPUs (Intel Xeon)."]}}